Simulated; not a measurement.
{"formula": "SrCa5Sb4", "space_group": "C2/m", "property": "refractive index and optical absorption", "method": {"name": "r²SCAN+rVV10 by independent particles, moved to HSE06's gap, without excitons, local fields, phonons or spin–orbit coupling", "program": "dft", "known_error": "In our tests on 54 crystals with direct gaps over 1.2 eV, it missed the refractive index measured below the gap by 3% on average, while Abbe numbers were about a quarter too high, and absorption near the edge was often only half the measured."}, "notes": ["If p, d or f levels of Sb form a band edge, spin–orbit coupling mixes them, which can brighten a weak or forbidden transition, though not one that parity forbids, and can shrink the spread between polarisations.", "Coordinates of k are in the reciprocal axes of the conventional cell.", "The remaining notes are on the crystal's structure and ground state.", "Without spin–orbit coupling, a narrow gap in r²SCAN+rVV10 of a compound of Sb, Te, Hg or Tl can be too wide as well as too narrow."], "caution": "Some of these results are doubtful; see the notes after them.", "structure": {"cell": {"a": 17.311, "b": 5.066, "c": 7.878, "beta": 94.4}, "sites": [["Sr", "2a", 0, 0, 0], ["Ca", "2c", 0, 0, 0.5], ["Ca", "4i", 0.3303, 0, 0.9979], ["Ca", "4i", 0.3425, 0, 0.5245], ["Sb", "4i", 0.19, 0, 0.2461], ["Sb", "4i", 0.4686, 0, 0.2588]], "relaxed_in": "r²SCAN+rVV10", "starting_structure": "a calculated one from the Alexandria database"}, "values": {"refractive_index_at_long_wavelengths": 2.9, "electronic_permittivity": 8.43, "refractive_index_at_589_nm": 3.53, "refractive_index_at_589_nm_by_polarisation": {"at 20° from c": 3.28, "at 15° from a": 3.63, "along b": 3.69}, "birefringence_at_long_wavelengths": 0.152, "birefringence_at_589_nm": 0.404, "abbe_number": null, "onset_of_direct_absorption_at_1_per_μm_eV": 1.44, "onset_above_band_gap_eV": 0.61, "onset_of_direct_absorption_at_10_per_μm_eV": 2.26, "direct_absorption_at_589_nm_per_μm": 7.4, "efficiency_of_an_ideal_solar_cell_0.5_μm_thick_by_direct_absorption_percent": 17.0}, "ground_state": {"method": "r²SCAN+rVV10", "program": "dft", "energy_above_hull_meV_per_atom": 82, "magnetic_order": "none"}, "notes_on_the_results": {"notes": ["Every transition is moved up by 0.28 eV, which makes the least direct gap 0.92 eV, as in HSE06. The band gap in HSE06 is 0.83 eV, and without phonons nothing is absorbed between the two.", "The transition across r²SCAN+rVV10's least direct gap, at the zone-boundary point k = (1, 0, 0), is forbidden or nearly so: its Kane energy 2|p|²/m is under 0.01 eV. The first transition at that point whose mean Kane energy is 1 eV or more lies 1.89 eV higher.", "Direct absorption that is under 1 per μm, but can still matter in a thick piece, begins at the least direct gap of 0.92 eV.", "Some polarisation reaches 1 per μm at 1.21 eV, and at 1.79 eV all of them do, a spread of 0.58 eV. The first polarisation lies nearly perpendicular to the ab plane and the last along a, 86° apart.", "Up to 8 eV, the mean ε₂, smoothed by 0.1 eV, has a peak of 14 at 3.5 eV.", "Light of 589 nm lies above the direct gap, so the index there is the real part of a complex one, which we haven't tested and which can change fast with the wavelength. The mean index rises by 0.4106 from 656 to 486 nm, for an Abbe number of 6.2, which doesn't count, since the crystal absorbs at or near those wavelengths.", "Sunlight (AM1.5G) offers 52.8 mA/cm² above the band gap of 0.83 eV, of which a film 500 nm thick on a mirror, with no reflection at its front, absorbs 34.5 by direct transitions. With only the radiative loss of a perfect absorber with that gap, a film's efficiency would be 17.0%.", "The onsets share the error of HSE06's gap. In our tests on 27 semiconductors to which it gave under 1 eV, HSE06 missed the measured gap by 0.2 eV on average."]}, "run_times": {"this_property": ["HSE06 single point with band energies (10 atoms, 48 k-points, bands at 1 k-point): 22 s on 16 vCPUs (AMD EPYC).", "r²SCAN+rVV10 single point with independent-particle optics (10 atoms, 120 k-points, 60-point k-mesh for the optics, 150 bands, k·p interpolation between the k-points): 34 s on 16 vCPUs (AMD EPYC).", "r²SCAN+rVV10 single point with independent-particle optics (10 atoms, 120 k-points, 1 k-point for the optics, 48 empty bands): 19 s on 16 vCPUs (AMD EPYC).", "Together these used 20 vCPU-minutes."]}}